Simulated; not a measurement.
{"formula": "Ga2S3", "space_group": "Imm2", "property": "phonon spectrum", "method": {"name": "harmonic phonons by finite displacements in r²SCAN", "program": "The DFT code for the forces and phonopy 4.13 for the interpolation, with our own scripts for the force constants and sums", "known_error": "In our tests of r²SCAN on insulators without moments, the highest optical frequency at Γ, without any longitudinal shift, was typically 1.3% from the measured one (91 crystals) and the entropy at 298 K 1.2% (62), with nine in ten within about 6 and 4%, but one soft polar mode was 30% too low."}, "notes": ["The force constants are from frozen waves at 12 distinct wavevectors, on a superlattice that is at least 13 Å across.", "The LO–TO splitting is from Born charges and ε∞ found by perturbation theory with r²SCAN.", "The optical frequencies at Γ are without the shift of the longitudinal modes.", "The sums over the modes are given whether or not the crystal survives to each temperature, and leave out anharmonicity and thermal expansion.", "An instability between the calculated wavevectors could be missed, as could a weak one to a uniform strain.", "The Debye temperature is that of a Debye spectrum with the same mean frequency, and can lie far from the usual one, which rests on the sound waves.", "The dispersion's lines are in the reciprocal axes of the conventional cell, and run from Γ up to the wave that doubles the primitive cell. A point with * is interpolated, which is least sure for the lowest branches, and can make a real mode imaginary. At ζ = 0 the longitudinal modes have their shift for that direction.", "Wavevectors q are in the reciprocal axes of the conventional cell. After ≡ comes the shortest equivalent one.", "The remaining notes are on the crystal's structure and ground state.", "The gap in r²SCAN is typically 20 to 30% too narrow, by our tests."], "structure": {"cell": {"a": 3.677, "b": 11.139, "c": 5.365}, "sites": [["Ga", "4d", 0, 0.1592, 0], ["S", "2a", 0, 0, 0.2434], ["S", "4d", 0, 0.3337, 0.236]], "relaxed_in": "r²SCAN", "starting_structure": "a calculated one from the Alexandria database"}, "values": {"has_imaginary_modes": false, "highest_frequency_cm-1": 442, "optical_frequencies_at_gamma_cm-1": [87, 102, 153, 159, 215, 283, 294, 316, 344, 346, 382, 406], "highest_longitudinal_frequency_at_gamma_cm-1": 442, "frequencies_at_zone_boundary_cm-1": {"q = (0, 0, 1) ≡ (0, 1, 0)": [40, 56, 79, 94, 110, 119, 144, 221, 295, 300, 316, 340, 353, 399, 437], "q = (0, 1/2, 1/2)": [55, 66, 77, 89, 94, 121, 154, 249, 271, 305, 306, 348, 363, 395, 415], "q = (1/2, 0, 1/2)": [74, 88, 104, 144, 151, 155, 175, 263, 267, 329, 331, 346, 348, 378, 400], "q = (1/2, 1/2, 0)": [83, 104, 108, 129, 144, 160, 163, 268, 269, 327, 341, 348, 349, 380, 397]}, "dispersion_cm-1": {"(ζ, 0, 0)": {"ζ = 0": [0, 0, 0, 100, 102, 153, 159, 215, 283, 316, 344, 346, 364, 382, 406], "ζ = 1/4*": [43, 73, 111, 130, 140, 142, 161, 226, 278, 330, 335, 344, 357, 381, 400], "ζ = 1/2": [81, 104, 109, 126, 144, 161, 167, 268, 269, 332, 333, 349, 349, 381, 397], "ζ = 3/4*": [80, 101, 113, 114, 124, 132, 147, 228, 286, 329, 335, 342, 348, 387, 417], "ζ = 1": [40, 56, 79, 94, 110, 119, 144, 221, 295, 300, 316, 340, 353, 399, 437]}, "(0, ζ, 0)": {"ζ = 0": [0, 0, 0, 87, 102, 154, 159, 215, 294, 297, 316, 344, 362, 382, 442], "ζ = 1/4*": [13, 22, 35, 86, 101, 152, 156, 216, 294, 297, 316, 342, 361, 385, 441], "ζ = 1/2": [26, 40, 66, 84, 98, 145, 150, 219, 295, 299, 316, 339, 359, 391, 439], "ζ = 3/4*": [36, 52, 81, 93, 96, 132, 146, 221, 295, 299, 316, 339, 355, 396, 437], "ζ = 1": [40, 56, 79, 94, 110, 119, 144, 221, 295, 300, 316, 340, 353, 399, 437]}, "(0, 0, ζ)": {"ζ = 0": [0, 0, 0, 87, 102, 153, 168, 216, 283, 294, 316, 346, 378, 395, 406], "ζ = 1/4*": [40, 44, 57, 82, 98, 139, 160, 228, 280, 299, 312, 347, 374, 397, 407], "ζ = 1/2": [65, 66, 79, 82, 88, 117, 159, 256, 265, 306, 306, 346, 364, 397, 413], "ζ = 3/4*": [52, 66, 74, 97, 101, 106, 156, 239, 287, 299, 312, 343, 356, 397, 427], "ζ = 1": [40, 56, 79, 94, 110, 119, 144, 221, 295, 300, 316, 340, 353, 399, 437]}}, "density_of_states": {"bin_width_cm-1": 25, "percent_of_modes": [0, 1, 6, 11, 10, 11, 8, 0, 1, 4, 6, 3, 5, 16, 5, 8, 5, 1]}, "mean_frequency_cm-1": 230, "mean_frequency_by_element_cm-1": {"Ga": 180, "S": 263}, "debye_temperature_of_the_mean_frequency_K": 441, "widest_gap_cm-1": 40, "branch_groups": [{"branches": 7, "range_cm-1": [0, 175], "kinetic_energy_percent": {"Ga": 58, "S": 42}}, {"branches": 8, "range_cm-1": [215, 442], "kinetic_energy_percent": {"S": 75, "Ga": 25}}], "zero_point_energy_meV_per_atom": 42.7, "vibrational_free_energy_meV_per_atom": {"50 K": 42, "100 K": 39, "200 K": 24, "298 K": 0, "600 K": -116, "1000 K": -329}, "vibrational_entropy_J_per_K_mol_atoms": {"50 K": 2.8, "100 K": 8.8, "200 K": 19.8, "298 K": 28.1, "600 K": 44.5, "1000 K": 56.9}, "isochoric_heat_capacity_J_per_K_mol_atoms": {"50 K": 5.6, "100 K": 12.1, "200 K": 19.4, "298 K": 22.1, "600 K": 24.2, "1000 K": 24.7}, "isochoric_specific_heat_at_298_K_J_per_g_K": 0.469, "mean_on_site_force_constant_N_per_m": {"Ga": 184, "S": 154}, "rms_displacement_along_one_axis_at_298_K_Å": {"Ga": 0.1, "S": 0.103}, "rms_displacement_along_one_axis_at_0_K_Å": {"Ga": 0.044, "S": 0.053}, "rms_displacement_by_axis_at_298_K_Å": {"Ga": {"a": 0.096, "b": 0.1, "c": 0.102}, "S": {"a": 0.108, "b": 0.102, "c": 0.098}}}, "measured": ["Measured on Ga2S3 (Cc): heat capacity 25 cal/(mol K), or 20.9 J/(K·mol of atoms) (298 K).", "Measured on Ga2S3 (monoclinic ordered metal-deficient zinc blende, Cc): heat capacity 112.6 J/(mol K) (powder, 298 K, Tian-Calvet and relaxation calorimetry).", "Measured on Ga2S3 (Cc): highest zone-centre phonon 411 cm⁻¹ (powder, infrared spectroscopy).", "Measured on Ga2S3 (Cc): standard entropy 139.75 J/(mol K) (298 K).", "Measured on Ga2S3 (Cc): standard entropy 34 cal/(mol K) (298 K).", "Measured on Ga2S3 (Cc): standard entropy 33.4 cal/(mol K) (298 K).", "Measured on Ga2S3 (γ, F-43m): zone-centre LO phonon 10.8 THz (298 K, infrared reflectivity)."], "ground_state": {"method": "r²SCAN", "program": "dft", "energy_above_hull_meV_per_atom": 0, "magnetic_order": "none"}, "notes_on_the_results": {"notes": ["The zone's boundary is listed only where a wave doubles the cell. The softest mode there has 69% of its kinetic energy on Ga and 31% on S, and moves the atoms mostly along a."]}, "run_times": {"this_property": ["r²SCAN single point, 42 runs: from 14 s (5 atoms, 256 k-points) to 40 s (10 atoms, 128 k-points) on 4 vCPUs (AMD EPYC), summing to 20 min.", "r²SCAN single point, 49 runs (20 atoms, 64 k-points): 11 to 32 s each on 16 vCPUs, summing to 15 min.", "r²SCAN DFPT permittivity and Born charges with their ground state (5 atoms, 128 k-points, further k-points of its own for the field's response): 54 s on 4 vCPUs (AMD EPYC).", "phonopy, phonon spectrum and thermal properties from given force constants (5 atoms): 2 s on 4 vCPUs (Intel Xeon).", "phonopy, phonon density of states from given force constants (5 atoms): 2 s on 4 vCPUs (Intel Xeon).", "phonopy, phonon dispersion from given force constants (5 atoms): 1 s on 4 vCPUs (Intel Xeon).", "Together these used 5.4 vCPU-hours."]}}